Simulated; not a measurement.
{"formula": "NbCo2", "space_group": "Fd-3m", "property": "Bader charges", "method": {"name": "r²SCAN, with Bader's analysis of the density", "program": "our DFT code", "known_error": "In our tests on over 100 crystals, our DFT code's and VASP's mean charges of an element differed by 0.01 e in the median, and by about 0.3 e at most, in perchlorates, where our DFT code's match a calculation with all the electrons."}, "notes": ["A Bader charge is not an oxidation state: in a salt it's usually smaller, and in an alloy it also counts how the atoms share the space.", "Our own script averages the atoms' charges, and gives any maximum of the density on a bond between two like atoms of a non-metal or metalloid to those atoms.", "Electrons between the atoms, as in an electride, count as an atom's unless the density has a maximum there.", "The remaining notes are on the crystal's structure and ground state.", "r²SCAN puts the magnetic metals Cr, Fe and Co too low in energy beside many of their compounds, so one that has been made can seem unstable, most of all where that element is among its competing phases.", "r²SCAN can give a metal moments that are too large, or that the real one lacks, and can choose the wrong order."], "values": {"mean_charges_e": {"Nb": 0.9, "Co": -0.45}, "mean_basin_volumes_Å3": {"Nb": 14.3, "Co": 12.3}}, "structure": {"origin_choice": 2, "cell": {"a": 6.777}, "sites": [["Nb", "8a", 0.125, 0.125, 0.125], ["Co", "16d", 0.5, 0.5, 0.5]], "relaxed_in": "r²SCAN", "starting_structure": "a measured one from the Crystallography Open Database"}, "ground_state": {"method": "r²SCAN", "program": "our DFT code", "energy_above_hull_meV_per_atom": 15, "magnetic_order": "ferromagnetic"}, "run_times": {"this_property": ["Our DFT code, r²SCAN single point with Bader charges (6 atoms, 11×11×11 k-mesh, spin-polarised): 40 s on 4 vCPUs (AMD EPYC)."]}}